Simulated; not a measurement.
{"formula": "Sc6Mg2N", "space_group": "Fm-3m", "property": "surface energy and work function", "of": {"face": "(1 0 0)", "terminations": ["Sc2Mg2, with Sc4N at 2.28 Å beneath it as cut", "Sc4N, with Sc2Mg2 at 2.28 Å beneath it as cut"]}, "method": {"name": "r²SCAN on a slab", "program": "our DFT code", "known_error": "In our r²SCAN tests, work functions were 0.2 eV too low on average and up to 0.7 (37 faces of 16 crystals), and five elements' mean surface energies within 21% of measurement; compounds' are untested."}, "notes": ["The surface stress is rough: in our test on one face of a metal, it went from 0.8 to 1.9 N/m with the mesh and the thickness.", "The slab's two sides differ, so its energy and stress are their means, and any pair of numbers is in the order of the terminations.", "The slab is bare and stoichiometric. A learned potential (PET-OMat) chose its cut and starting positions, from which r²SCAN relaxed it, with its middle held. A reconstruction may have been missed, and no other thickness was tried."], "values": {"mean_surface_energy_J_per_m2": 1.24, "work_function_eV": [3.1, 3.27], "mean_tensile_surface_stress_averaged_over_directions_N_per_m": 0.7, "outer_atoms_move_out_from_slab_middle_A": [{"Sc": -0.14, "Mg": -0.15}, {"Sc": -0.02, "N": -0.1}]}, "structure": {"cell": {"a": 9.136}, "sites": [["Sc", "24e", 0.2423, 0, 0], ["Mg", "8c", 0.25, 0.25, 0.25], ["N", "4a", 0, 0, 0]], "relaxed_in": "r²SCAN", "starting_structure": "a calculated one from the Alexandria database", "slab": {"atoms": 27, "thickness_A": 13.7, "surface_cell": {"a": 6.46, "b": 6.46, "gamma": 90.0}}}, "ground_state": {"method": "r²SCAN", "program": "our DFT code", "energy_above_hull_meV_per_atom": 33, "magnetic_order": "none"}, "repeats": [{"of": "a slab", "report": ["VASP repeated this slab, with its atoms where our DFT code left them. Its figures, with our DFT code's in brackets, are: surface energy 1.24 J/m² (1.24 J/m²); surface stress 0.7 N/m (0.7 N/m); work function 3.11 and 3.27 eV (3.10 and 3.27 eV).", "Its runs were for 2 slabs together."]}], "notes_on_the_results": {"notes": ["The cut breaks 19.2 Sc–Mg (3.23 Å), 19.2 Sc–Sc (3.13 to 3.33 Å) and 2.4 Sc–N (2.21 Å) bonds per nm², for the two new faces together."]}, "run_times": {"this_property": ["The learned potential PET-OMat, first guess at the structure, which DFT may not use (9 atoms): 10 s on 4 vCPUs (AMD EPYC).", "The learned potential PET-OMat, screening and relaxations of candidate slabs, 3 runs (at most 112 atoms): from 43 s (1 face) to 2.4 min (7 faces) on 16 vCPUs (AMD EPYC), summing to 4.1 min.", "Our DFT code, r²SCAN relaxation in a fixed cell (27 atoms, 36 k-points, cell with vacuum, 5 steps): 20 s on 16 vCPUs (AMD EPYC).", "Our DFT code, r²SCAN single point (27 atoms, 81 k-points, cell with vacuum): 13 s on 16 vCPUs (AMD EPYC).", "Our DFT code, r²SCAN single point, 4 runs: from 40 s (9 atoms, 1,053 k-points) to 99 s (9 atoms, 1,215 k-points) on 4 vCPUs (Intel Xeon), summing to 4.4 min.", "Our DFT code, r²SCAN single point (36 atoms, 54 k-points, cell with vacuum): 45 s on 16 vCPUs (AMD EPYC).", "Our DFT code, r²SCAN relaxation in a fixed cell, 2 runs (cell with vacuum): 54 s (27 atoms, 36 k-points, 4 steps) and 2.3 min (36 atoms, 24 k-points, 5 steps) on 4 vCPUs.", "Together these used 1.9 vCPU-hours.", "These runs were for 3 cuts of its faces together."]}}